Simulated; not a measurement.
{"formula": "AgGa3Al6", "space_group": "Cmc2_1", "property": "orbital make-up of the electronic states", "method": {"name": "r²SCAN, with Löwdin's projections of the states", "program": "our DFT code", "known_error": "In our tests on 61 crystals, our DFT code and VASP agreed within 0.05 eV on a centre and 1 point on a share nine times in ten, but another choice of orbitals often changes a share by 10 to 60% of itself, and typically moves a centre by 0.1 eV, or by 0.3 for an early metal's d and 0.7 for a metal's p."}, "notes": ["Our DFT code projects the states on free atoms' orbitals, made orthogonal by Löwdin's method, and our own script averages over energy, so counts and shares are approximate.", "A shell's centre is the mean energy of the middle 80% of its filled states, over all its element's atoms, and its marks are the means around their 10% and 90% points. Its count includes its share of the bonds, so a formally empty shell has one too.", "Energies are from the Fermi level, and states are counted down to −12 eV, or −17 for Ga 4s, Ga 4p and Al 3p. A shell may have gaps between its marks, so its centre is a mean and needn't be a level. Weight in a distant band can pull a mark far out, and the centre too.", "Densities of states are of both spins, and are converged to about 5%, except beside narrow peaks and in dips. Those at the Fermi level are averaged over about 0.1 eV, so beside a steep edge they take in its tail.", "The rest of the states lies in shells that aren't named, such as most elements' outer s, or in no orbital, as between the atoms. Most metals' empty p shells aren't projected on, so their neighbours' counts and shares take in part of that weight."], "values": {"filled_shells": {"Ag 4d": {"electrons_per_atom": 9.7, "centre_eV": -5.74, "lower_mark_eV": -6.5, "upper_mark_eV": -4.4}, "Ga 4s": {"electrons_per_atom": 1.1, "centre_eV": -5.85, "lower_mark_eV": -10.0, "upper_mark_eV": -1.3}, "Ga 4p": {"electrons_per_atom": 2.0, "centre_eV": -3.86, "lower_mark_eV": -8.6, "upper_mark_eV": -0.6}, "Al 3p": {"electrons_per_atom": 2.0, "centre_eV": -4.2, "lower_mark_eV": -8.8, "upper_mark_eV": -0.7}}, "states_at_the_fermi_level_per_eV_per_atom": 0.34, "mean_states_per_eV_per_atom_in_ranges_from_the_fermi_level": {"−1.5 to 0 eV": 0.37, "−0.3 to 0 eV": 0.38, "0 to 0.3 eV": 0.33, "0 to 1.5 eV": 0.35}, "shares_at_the_fermi_level_percent": {"Al 3p": 42, "Ga 4p": 26, "Ga 4s": 6, "Ag 4d": 2, "the rest": 23}, "states_at_the_fermi_level_per_eV_per_atom_of_its_element": {"Ag 4d": 0.056, "Ga 4s": 0.074, "Ga 4p": 0.3, "Al 3p": 0.24}}, "structure": {"cell": {"a": 7.715, "b": 13.362, "c": 6.841}, "sites": [["Ag", "4a", 0, 0.1704, 0], ["Ga", "4a", 0, 0.4443, 0.278], ["Ga", "8b", 0.246, 0.0879, 0.497], ["Al", "4a", 0, 0.0021, 0.7294], ["Al", "4a", 0, 0.2137, 0.6271], ["Al", "8b", 0.1854, 0.2677, 0.3028], ["Al", "8b", 0.1852, 0.4018, 0.62]], "relaxed_in": "r²SCAN", "starting_structure": "a calculated one from the Alexandria database"}, "ground_state": {"method": "r²SCAN", "program": "our DFT code", "energy_above_hull_meV_per_atom": 117, "magnetic_order": "none"}, "notes_on_the_results": {"notes": ["Within 1.5 eV of the Fermi level the density of states, per eV and atom and averaged over about 0.1 eV, is highest (0.41) at −0.50 eV. Within 1.5 eV of the Fermi level it is lowest (0.31) at the lower end of that range."]}, "run_times": {"this_property": ["Our DFT code, r²SCAN single point with density of states (20 atoms, 180 k-points, 10×10×10 k-mesh for the density of states): 84 s on 16 vCPUs (AMD EPYC)."]}}